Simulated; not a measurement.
{"formula": "Cu2NiTi3S8", "space_group": "R-3m", "property": "relaxed structure and formation energy", "method": {"name": "r²SCAN", "program": "dft", "known_error": "On magnetic metals in our tests, it missed measured formation enthalpies by 0.08 eV per atom and volumes by 2% on average. Its competing phases and elements may have used any of our builds. Put on one zero, their energies agreed within 0.13 meV per atom in nine of ten, but about one magnetic run in fifty ended in another state."}, "notes": ["A learned potential took the relaxation's first steps, and DFT finished it. No distortion of lower symmetry was looked for, except any that an order of spins or orbitals brings, so the crystal may be unstable against one.", "The hull is built from a list of measured and predicted phases of these elements, in the same method. Most of those were relaxed by a learned potential and then loosely by DFT, which in a few left the potential's cell as it was.", "In our tests the cohesive energies of 22 transition metals missed by 0.4 eV per atom on average, and a compound carries its elements' errors in proportion.", "A label such as S1 counts that element's sites, in the structure's order.", "Our list of phases has no other structure of this formula, so none was compared.", "The relaxed crystal is itself among the listed phases, one from the Materials Project.", "r²SCAN can give a metal moments that are too large, or that the real one lacks, and can choose the wrong order."], "caution": "Some of these results are doubtful; see the notes after them.", "values": {"formation_energy_eV_per_atom": -1.137, "energy_above_hull_meV_per_atom": 0, "cohesive_energy_eV_per_atom": 4.72, "band_gap_eV": 0.0, "states_at_fermi_level_per_eV_per_atom": 0.08, "unenhanced_sommerfeld_coefficient_mJ_per_K2_per_mol_of_atoms": 0.18, "density_g_per_cm3": 3.96, "volume_Å3_per_atom": 17.54, "magnetic_order": "antiferromagnetic", "kind_of_order_is_decided_in_this_method": true, "net_moment_μB_per_formula_unit": 0.0, "dimensions_of_bonding": 3, "is_polar": false, "nearest_neighbours_Å": {"Cu–S": 2.25, "Ni–S": 2.41, "Ti–S": 2.43}, "neighbours": {"Cu": "4 S (3 at 2.25 and 1 at 2.27 Å) [CuS₄ tetrahedron]", "Ni": "6 S at 2.41 Å [NiS₆ octahedron, angles 87 to 93°]", "Ti": "6 S (4 at 2.43 and 2 at 2.45 Å) [TiS₆ octahedron, angles 86 to 94°]", "S1": "1 Cu at 2.27 Å and 3 Ti at 2.45 Å", "S2": "1 Cu at 2.25 Å, 1 Ni at 2.41 Å and 2 Ti at 2.43 Å"}, "shortest_distances_of_other_pairs_Å": {"Ti–Ti": 3.5, "Ni–Ti": 3.53}, "lowest_mixture_of_other_formulas": [{"formula": "CuTi2S4", "space_group": "Fd-3m", "share_of_atoms": 0.75, "formation_energy_eV_per_atom": -1.359, "structure_is_from": "the Materials Project"}, {"formula": "CuNi2S4", "space_group": "Fd-3m", "share_of_atoms": 0.25, "formation_energy_eV_per_atom": -0.431, "structure_is_by_analogy": true}], "energy_above_that_mixture_meV_per_atom": -9}, "structure": {"cell": {"a": 7.004, "c": 17.335}, "sites": [["Cu", "6c", 0, 0, 0.3774], ["Ni", "3a", 0, 0, 0], ["Ti", "9d", 0.5, 0, 0.5], ["S", "6c", 0, 0, 0.2466], ["S", "18h", 0.1576, 0.8424, 0.085]], "relaxed_in": "r²SCAN", "before_relaxation": {"source": "a calculated one from the Materials Project", "space_group": "R-3m", "cell": {"a": 6.992, "c": 17.546}, "sites": [["Cu", "6c", 0, 0, 0.3757], ["Ni", "3a", 0, 0, 0], ["Ti", "9d", 0.5, 0, 0.5], ["S", "6c", 0, 0, 0.2462], ["S", "18h", 0.1562, 0.8438, 0.0838]]}}, "notes_on_the_results": {"notes": ["The states at the Fermi level are averaged over about 0.1 eV. Its bands overlap so little that this average may be what gives it most of them, so they and the Sommerfeld coefficient are only rough.", "Through its 4 S, Cu shares corners with 3 Ni and 9 Ti. Through its 6 S, Ni shares edges with 6 Ti, and corners with 6 Cu. Through its 6 S, Ti shares edges with 2 Ni and 4 Ti, and corners with 6 Cu.", "The formation energy is relative to fcc Cu, ferromagnetic fcc Ni, ω-Ti (lower in r²SCAN than its usual form) and orthorhombic S₈.", "It has no gap, as the valence and conduction bands overlap, by at least 0.10 eV.", "Its bands, in r²SCAN, touch or overlap only slightly, and that functional can close a real gap."]}, "run_times": {"relaxation_and_ground_state": ["The learned potential PET-OMat, first guess at the structure, which DFT may not use (14 atoms): 13 s on 4 vCPUs (AMD EPYC).", "r²SCAN single point, 5 runs (14 atoms): from 13 s (50 k-points, spin-polarised) to 19 s (4×4×4 k-mesh, spin-polarised, light settings) on 4 vCPUs (AMD EPYC), summing to 78 s.", "r²SCAN single point, 6 runs (spin-polarised): from 10 s (14 atoms, 6×6×6 k-mesh, light settings) to 31 s (28 atoms, 196 k-points) on 16 vCPUs (AMD EPYC), summing to 2.1 min.", "r²SCAN relaxation (14 atoms, 196 k-points, spin-polarised, 6 steps): 17 s on 16 vCPUs (AMD EPYC).", "r²SCAN single point with band energies, 2 runs (28 atoms, 196 k-points, spin-polarised): 36 s (bands at 11 k-points) and 65 s (bands at 68 k-points) on 16 vCPUs (AMD EPYC).", "Together these used 71 vCPU-minutes."]}}